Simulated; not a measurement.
{"formula": "Sr8Bi4H2O", "space_group": "I4/mmm", "property": "refractive index and optical absorption", "method": {"name": "r²SCAN+rVV10 by independent particles, moved to HSE06's gap, without excitons, local fields, phonons or spin–orbit coupling", "program": "dft", "known_error": "In our tests on 54 crystals with direct gaps over 1.2 eV, it missed the refractive index measured below the gap by 3% on average, while Abbe numbers were about a quarter too high, and absorption near the edge was often only half the measured."}, "notes": ["If p, d or f levels of Bi form a band edge, spin–orbit coupling mixes them, which can brighten a weak or forbidden transition, though not one that parity forbids, and can shrink the spread between polarisations.", "The onsets share the error of HSE06's gap. In our tests on 56 compounds of Tl, Pb or Bi, HSE06 without spin–orbit coupling missed the measured gap by 0.5 eV on average, and was usually too wide.", "Coordinates of k are in the reciprocal axes of the conventional cell.", "The remaining notes are on the crystal's structure and ground state.", "Without spin–orbit coupling, the gap in r²SCAN+rVV10 of a compound of Pb, Bi or Po can be far wider than the real one, as it is in PbTe and Bi₂Te₃.", "With spin–orbit coupling a gap in r²SCAN+rVV10 is usually too narrow, so it needn't be nearer the real one than the gap without."], "caution": "Some of these results are doubtful; see the notes after them.", "structure": {"cell": {"a": 4.951, "c": 36.066}, "sites": [["Sr", "4c", 0, 0.5, 0], ["Sr", "4d", 0, 0.5, 0.25], ["Sr", "4e", 0, 0, 0.0827], ["Sr", "4e", 0, 0, 0.3396], ["Bi", "4e", 0, 0, 0.1788], ["Bi", "4e", 0, 0, 0.4326], ["O", "2a", 0, 0, 0], ["H", "4e", 0, 0, 0.2714]], "relaxed_in": "r²SCAN+rVV10", "starting_structure": "a calculated one, made by putting other elements into a structure from the Materials Project or the Crystallography Open Database and relaxing it with the learned potential PET-OMat"}, "values": {"refractive_index_at_long_wavelengths": 2.87, "electronic_permittivity": 8.23, "refractive_index_at_589_nm": 3.52, "refractive_index_at_589_nm_by_polarisation": {"across c": 3.53, "along c": 3.5}, "birefringence_at_long_wavelengths": 0.058, "birefringence_at_589_nm": 0.033, "abbe_number": null, "onset_of_direct_absorption_at_1_per_μm_eV": 1.63, "onset_above_band_gap_eV": 0.13, "onset_of_direct_absorption_at_10_per_μm_eV": 2.34, "direct_absorption_at_589_nm_per_μm": 6.9, "efficiency_of_an_ideal_solar_cell_0.5_μm_thick_by_direct_absorption_percent": 27.3}, "ground_state": {"method": "r²SCAN+rVV10", "program": "dft", "energy_above_hull_meV_per_atom": 3, "magnetic_order": "none"}, "notes_on_the_results": {"notes": ["Every transition is moved up by 0.20 eV, which makes the least direct gap 1.52 eV, as in HSE06. That is also its band gap, to within 0.02 eV.", "The transition across r²SCAN+rVV10's least direct gap, at the zone-boundary point k = (0, 0, 1), is weak: its Kane energy 2|p|²/m is 0.11 eV, as a mean over polarisations (0.16 across c and 0.00 along c). That is summed over the 2 transitions within about 0.03 eV of the lowest. The first transition at that point whose mean Kane energy is 1 eV or more lies 0.10 eV higher.", "Some polarisation reaches 1 per μm at 1.62 eV, and at 2.09 eV all of them do, a spread of 0.47 eV. By axis, it is first reached at 1.62 eV across c and 2.09 eV along c.", "Up to 9 eV, the mean ε₂, smoothed by 0.1 eV, has a peak of 14 at 3.3 eV.", "Light of 589 nm lies above the direct gap, so the index there is the real part of a complex one, which we haven't tested and which can change fast with the wavelength. The mean index rises by 0.5973 from 656 to 486 nm, for an Abbe number of 4.2, which doesn't count, since the crystal absorbs at or near those wavelengths.", "Sunlight (AM1.5G) offers 28.9 mA/cm² above the band gap of 1.50 eV, of which a film 500 nm thick on a mirror, with no reflection at its front, absorbs 24.7. With only the radiative loss of a perfect absorber with that gap, a film's efficiency would be 27.3%.", "Spin–orbit coupling, which is left out, narrows the least direct gap by 0.53 eV, and may move the onsets by as much. The absorption at 589 nm could then be much stronger. A solar cell's efficiency could be far from this one."]}, "run_times": {"this_property": ["HSE06 single point with band energies (15 atoms, 49 k-points, bands at 3 k-points): 27 s on 16 vCPUs (AMD EPYC).", "r²SCAN+rVV10 single point with independent-particle optics (15 atoms, 49 k-points, 192 bands, k·p interpolation between the k-points): 2.3 min on 4 vCPUs (Intel Xeon).", "r²SCAN+rVV10 single point with independent-particle optics (15 atoms, 49 k-points, 1 k-point for the optics, 64 empty bands): 73 s on 4 vCPUs (Intel Xeon).", "Together these used 21 vCPU-minutes."]}}